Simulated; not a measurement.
{"formula": "Na2SrV4O12", "space_group": "P4/nbm", "property": "orbital make-up of the electronic states", "method": {"name": "r²SCAN, with Löwdin's projections of the states", "program": "our DFT code", "known_error": "In our tests on 61 crystals, our DFT code and VASP agreed within 0.05 eV on a centre and 1 point on a share nine times in ten, but another choice of orbitals often changes a share by 10 to 60% of itself, and typically moves a centre by 0.1 eV, or by 0.3 for an early metal's d and 0.7 for a metal's p."}, "notes": ["Our DFT code projects the states on free atoms' orbitals, made orthogonal by Löwdin's method, and our own script averages over energy, so counts and shares are approximate.", "A shell's centre is the mean energy of the middle 80% of its filled states, over all its element's atoms, and its marks are the means around their 10% and 90% points. Its count includes its share of the bonds, so a formally empty shell has one too.", "What a shell has below the lowest energy that is counted, as in the 2s bands of N, O and F, is left out, so its count can be short.", "Energies are from the valence-band top, and states are counted down to −12 eV. A shell may have gaps between its marks, so its centre is a mean and needn't be a level. Weight in a distant band can pull a mark far out, and the centre too.", "The shares of the highest filled and the lowest empty state are means over any states that are degenerate with them. Those within 0.3 eV can differ, since a flatter band nearby can outweigh that state.", "The rest of the states lies in shells that aren't named, such as most elements' outer s, or in no orbital, as between the atoms. Most metals' empty p shells aren't projected on, so their neighbours' counts and shares take in part of that weight.", "The empty d shell of Sr is projected on for the shares, and not for the counts.", "The d shell of Sr is wide enough to take in part of the neighbours' states, so its weight in the filled states can be too high.", "The remaining notes are on the crystal's structure and ground state.", "In a chromate or an alkali metal's vanadate, the gap in r²SCAN can be too wide, as four were by 15 to 23% in our tests."], "values": {"filled_shells": {"V 3d": {"electrons_per_atom": 2.9, "centre_eV": -2.98, "lower_mark_eV": -3.9, "upper_mark_eV": -1.6}, "O 2p": {"electrons_per_atom": 4.8, "centre_eV": -1.95, "lower_mark_eV": -3.7, "upper_mark_eV": -0.4}}, "shares_within_0.3_eV_of_the_valence_band_top_percent": {"O 2p": 96, "V 3d": 2, "the rest": 1}, "shares_within_0.3_eV_of_the_conduction_band_bottom_percent": {"V 3d": 75, "O 2p": 20, "Sr 4d": 1, "the rest": 4}, "shares_of_the_highest_filled_state_percent": {"O 2p": 98, "V 3d": 1, "the rest": 1}, "shares_of_the_lowest_empty_state_percent": {"V 3d": 77, "O 2p": 19, "Sr 4d": 2, "the rest": 1}}, "structure": {"origin_choice": 2, "cell": {"a": 10.561, "c": 4.97}, "sites": [["Na", "4e", 0, 0, 0], ["Sr", "2a", 0.25, 0.25, 0], ["V", "8l", 0.5332, 0.25, 0.5], ["O", "8m", 0.1326, 0.8674, 0.3451], ["O", "16n", 0.0529, 0.1818, 0.2651]], "relaxed_in": "r²SCAN", "starting_structure": "a measured one from the Crystallography Open Database"}, "ground_state": {"method": "r²SCAN", "program": "our DFT code", "energy_above_hull_meV_per_atom": 0, "magnetic_order": "none"}, "run_times": {"this_property": ["Our DFT code, r²SCAN single point with density of states, 2 runs (38 atoms, 45 k-points, 396-point k-mesh for the density of states): 48 to 69 s each on 16 vCPUs (AMD EPYC).", "Of these, the runs added for the analysis of the shells (methods run: r²SCAN) used 18 vCPU-minutes.", "Of these, the runs added for the analysis of the band edges (methods run: r²SCAN) used 13 vCPU-minutes.", "A calculation may also rest on runs that weren't added for it."]}}